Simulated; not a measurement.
{"formula": "Sc5Ni2Cu", "space_group": "I4/mcm", "property": "relaxed structure and formation energy", "method": {"name": "r²SCAN", "program": "dft", "known_error": "On alloys and other crystals with few anions or none in our tests, it missed measured formation enthalpies by 0.05 eV per atom and volumes by 1.5% on average. Its competing phases and elements may have used any of our builds. Put on one zero, their energies agreed within 0.13 meV per atom in nine of ten, but about one magnetic run in fifty ended in another state."}, "notes": ["A learned potential took the relaxation's first steps, and DFT finished it. No distortion of lower symmetry was looked for, except any that an order of spins or orbitals brings, so the crystal may be unstable against one.", "The hull is built from a list of measured and predicted phases of these elements, in the same method. Most of those were relaxed by a learned potential and then loosely by DFT, which in a few left the potential's cell as it was.", "In our tests the cohesive energies of 22 transition metals missed by 0.4 eV per atom on average, and a compound carries its elements' errors in proportion.", "The states at the Fermi level are averaged over about 0.1 eV.", "A label such as Sc1 counts that element's sites, in the structure's order.", "The formation energy is relative to hcp Sc (ferromagnetic in r²SCAN, unlike the real metal; the moments lower that metal by about 40 meV per Sc atom), ferromagnetic fcc Ni and fcc Cu.", "Our list of phases has no other structure of this formula, so none was compared."], "caution": "Some of these results are doubtful; see the notes after them.", "values": {"formation_energy_eV_per_atom": -0.286, "energy_above_hull_meV_per_atom": 34, "cohesive_energy_eV_per_atom": 4.45, "band_gap_eV": 0.0, "states_at_fermi_level_per_eV_per_atom": 0.9, "unenhanced_sommerfeld_coefficient_mJ_per_K2_per_mol_of_atoms": 2.13, "density_g_per_cm3": 4.54, "volume_Å3_per_atom": 18.54, "magnetic_order": "ferromagnetic", "kind_of_order_is_decided_in_this_method": false, "net_moment_μB_per_formula_unit": 0.65, "dimensions_of_bonding": 3, "is_polar": false, "nearest_neighbours_Å": {"Ni–Ni": 2.61, "Sc–Ni": 2.66, "Sc–Cu": 2.93}, "neighbours": {"Sc1": "4 Ni at 2.79 Å, 2 Cu at 2.93 Å and 8 Sc at 3.14 Å", "Sc2": "3 Ni (2 at 2.66 and 1 at 2.68 Å), 2 Cu at 2.96 Å and 7 Sc at 3.11 to 3.42 Å", "Ni": "1 Ni at 2.61 Å and 8 Sc (4 at 2.66, 2 at 2.68 and 2 at 2.79 Å)", "Cu": "10 Sc (2 at 2.93 and 8 at 2.96 Å)"}, "lowest_mixture_of_other_formulas": [{"formula": "Sc2Ni", "space_group": "Pnma", "share_of_atoms": 0.5, "formation_energy_eV_per_atom": -0.337, "structure_is_by_analogy": true}, {"formula": "Sc2Cu", "space_group": "Pnma", "share_of_atoms": 0.25, "formation_energy_eV_per_atom": -0.205, "structure_is_by_analogy": true}, {"formula": "Sc3Ni2Cu", "space_group": "P4/mmm", "share_of_atoms": 0.25, "formation_energy_eV_per_atom": -0.402, "structure_is_from": "Alexandria"}], "energy_above_that_mixture_meV_per_atom": 34}, "structure": {"cell": {"a": 7.114, "c": 11.722}, "sites": [["Sc", "4c", 0, 0, 0], ["Sc", "16l", 0.1608, 0.6608, 0.1414], ["Ni", "8h", 0.3704, 0.8704, 0], ["Cu", "4a", 0, 0, 0.25]], "relaxed_in": "r²SCAN", "before_relaxation": {"source": "a calculated one from the Alexandria database", "space_group": "I4/mcm", "cell": {"a": 7.133, "c": 11.81}, "sites": [["Sc", "4c", 0, 0, 0], ["Sc", "16l", 0.1607, 0.6607, 0.1418], ["Ni", "8h", 0.3704, 0.8704, 0], ["Cu", "4a", 0, 0, 0.25]]}}, "notes_on_the_results": {"notes": ["In a separate calculation of its elastic constants at 0 K, a strain lowered the structure's energy, so it came out mechanically unstable. These values are for it undistorted.", "The relaxed crystal is itself among the listed phases, one from Alexandria.", "The magnetic order is undecided, since the lowest states are too close to rank with confidence. DFT often gives a metal weak moments that the real one lacks, so this one's may not be real."]}, "run_times": {"relaxation_and_ground_state": ["The learned potential PET-OMat, first guess at the structure, which DFT may not use (16 atoms): 11 s on 4 vCPUs (AMD EPYC).", "r²SCAN single point, 7 runs (16 atoms): from 22 s (144 k-points, light settings) to 87 s (144 k-points, spin-polarised, light settings) on 4 vCPUs, summing to 5.8 min.", "r²SCAN single point, 5 runs (spin-polarised): from 18 s (16 atoms, 144 k-points, light settings) to 75 s (16 atoms, 7×7×7 k-mesh) on 16 vCPUs, summing to 3.3 min.", "r²SCAN relaxation, 2 runs (16 atoms, 5 steps): 22 s (128 k-points, spin-polarised) and 23 s (7×7×7 k-mesh) on 16 vCPUs (AMD EPYC).", "r²SCAN single point with band energies (16 atoms, 7×7×7 k-mesh, bands at 94 k-points, spin-polarised): 51 s on 16 vCPUs (Intel Xeon).", "Together these used 1.7 vCPU-hours."]}}